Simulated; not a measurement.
{"material": "amorphous C₃₈Si₃₈H₂₄ at 1.773 g/cm³", "nominal_atomic_percent": {"C": 38.0, "H": 24.0, "Si": 38.0}, "how_its_cells_were_made": "Learned potentials (NEPs) cooled 6 melts of about 120 atoms (starting temperature 3200 to 3800 K) at 7 to 130 K/ps, at the stated density. Of several coolings of each, the amorphous one of lowest energy was annealed by the learned potential PET-MAD. The amorphous ones were 6 from the NEP fitted to PBEsol. VASP, in r²SCAN+rVV10 without spin, then relaxed each glass's atoms at 0 K. Springs hindered gas molecules from forming while it was hot. The density is an input. So fast a quench leaves far more dangling bonds than a real film has, and the composition may really crystallise or unmix.", "cell": "Number 4 of 6. One cell's values scatter about the glass's.", "atoms_in_the_cell": {"C": 46, "H": 30, "Si": 46}, "structure": {"method": "A learned potential's quench, last relaxed in r²SCAN+rVV10 by our DFT code.", "cubic_cell_side_angstrom": 12.064, "positions_angstrom": {"C": [[0.32, 3.38, 7.4], [0.6, 9.37, 1.36], [2.76, 7.62, 4.53], [3.09, 0.27, 8.48], [0.09, 3.76, 10.79], [2.85, 4.74, 3.17], [0.4, 1.17, 9.31], [0.71, 6.47, 2.63], [11.18, 8.35, 7.7], [10.95, 10.4, 10.92], [10.33, 3.73, 4.87], [5.19, 0.16, 1.23], [7.59, 11.56, 3.0], [1.65, 11.07, 11.12], [6.31, 8.89, 2.11], [1.21, 2.99, 4.78], [3.48, 6.72, 10.25], [0.06, 3.31, 2.11], [8.28, 8.85, 4.16], [2.42, 4.6, 0.51], [0.1, 1.08, 0.33], [0.77, 10.37, 8.47], [11.52, 8.81, 4.21], [10.22, 11.34, 4.85], [0.61, 9.63, 4.97], [2.43, 11.42, 0.35], [3.32, 10.28, 2.89], [0.68, 5.93, 8.78], [0.82, 6.93, 11.56], [0.18, 6.1, 5.71], [2.69, 1.98, 11.18], [3.71, 9.54, 9.11], [2.76, 5.06, 6.44], [2.73, 3.79, 9.28], [9.57, 8.5, 1.27], [2.1, 7.94, 7.39], [10.12, 1.47, 2.78], [10.28, 11.0, 1.85], [7.7, 10.74, 0.01], [0.87, 0.31, 6.31], [0.81, 8.15, 10.53], [4.68, 9.42, 11.98], [3.08, 7.43, 1.43], [0.72, 0.08, 3.1], [2.82, 1.82, 2.16], [3.23, 10.29, 6.1]], "H": [[9.79, 7.59, 0.71], [4.0, 3.08, 4.99], [9.96, 2.84, 5.39], [5.07, 5.22, 8.48], [5.77, 10.08, 4.6], [10.21, 8.67, 7.29], [3.76, 2.22, 11.27], [4.97, 3.58, 1.51], [9.5, 4.16, 2.33], [5.02, 4.45, 10.75], [4.85, 8.17, 7.0], [4.51, 11.84, 10.7], [10.52, 6.02, 10.46], [10.15, 2.8, 9.06], [3.8, 5.17, 6.76], [10.27, 6.47, 3.77], [7.06, 8.06, 11.64], [9.74, 11.86, 5.68], [7.64, 1.28, 0.89], [5.09, 1.18, 0.83], [7.92, 8.11, 4.88], [10.24, 5.71, 7.63], [9.58, 4.51, 5.0], [7.57, 11.15, 11.06], [8.01, 6.56, 2.48], [10.05, 2.9, 0.27], [4.61, 0.57, 4.04], [2.71, 2.14, 6.8], [4.18, 0.23, 8.56], [10.61, 11.92, 7.77]], "Si": [[1.88, 7.33, 9.17], [11.6, 9.21, 9.4], [4.18, 4.98, 9.64], [11.96, 5.62, 10.5], [9.53, 10.22, 0.29], [2.41, 10.78, 9.41], [11.96, 4.17, 5.65], [0.06, 0.04, 10.85], [0.02, 11.99, 7.96], [8.06, 8.04, 2.43], [6.86, 10.02, 3.57], [1.94, 3.67, 11.02], [0.54, 9.68, 11.59], [2.03, 6.71, 5.98], [1.11, 7.61, 1.27], [11.64, 2.83, 9.11], [2.56, 11.74, 6.79], [2.66, 6.6, 3.06], [4.09, 8.52, 10.45], [4.24, 11.23, 12.03], [11.53, 2.84, 0.3], [3.51, 3.63, 1.82], [6.54, 9.27, 0.29], [4.3, 8.88, 1.72], [2.34, 1.72, 9.39], [1.76, 10.75, 2.0], [1.27, 2.11, 6.37], [4.02, 0.22, 2.72], [10.44, 3.24, 3.03], [1.68, 4.55, 7.96], [2.8, 3.97, 4.87], [1.21, 2.01, 3.14], [9.32, 11.97, 3.22], [11.36, 0.43, 1.91], [7.07, 12.04, 1.31], [9.9, 9.55, 4.66], [2.72, 6.34, 11.97], [11.5, 6.51, 7.47], [2.03, 1.13, 0.56], [0.72, 9.18, 6.98], [11.01, 9.34, 2.22], [0.1, 11.48, 4.79], [3.66, 9.0, 7.35], [11.66, 6.9, 4.09], [2.6, 9.48, 4.55], [1.21, 4.75, 2.09]]}}, "density": {"method": "It's an input.", "g_per_cm3": 1.77}, "pressure": {"method": "The static pressure at that density, in r²SCAN+rVV10 by our DFT code.", "known_error": "It was within 1.5 GPa of VASP's in 19 films. It depends on the quench, and isn't a prediction of a deposited film's stress.", "gpa": -3.2}, "thermal_conductivity": {"method": "Calculated by the harmonic theory of Allen and Feldman, in r²SCAN+rVV10 without spin, by our plane-wave PAW DFT code. That relaxed the cell's atoms again at its volume, to 0.003 eV/Å, and found its force constants by perturbation theory, at 500 eV and the k-point (¼, ¼, ¼). They were interpolated to 4×4×4 wavevectors. The long-ranged forces of the Born charges are left out in this cell, where the filled and empty levels at that k-point, which may be a defect's, lie within 0.5 eV, and the levels there are smeared by 0.05 eV. A mode's diffusivity sums its couplings to the others by the heat flux, and we gave that sum's delta function a Gaussian's standard deviation of 1.7 meV, which is four spacings of the lower half of the modes. The modes have Bose–Einstein statistics, and the structure is frozen at every temperature. Anharmonicity, the long free paths of sound waves, any electrons' heat and a film's interfaces are left out.", "known_error": "It failed its check, and can read far too low. For 17 films of silicon nitride, silicon and carbon at room temperature, it gave a median 0.7 of the measured value, and 0.4 to 1.0 for eight in ten. It told them apart no better than one constant does. Hydrogenated silicon came out at a third of the measured value, and a bulk diamond-like carbon at under a tenth. Three carbon films read 0.8 to 1.5 at room temperature, and 0.4 to 0.9 at 100 K.", "cautions": ["Some of these results are doubtful; see the notes after them."], "at_300_k_w_per_m_k": 0.679, "along_x_y_and_z_at_300_k_w_per_m_k": [0.333, 0.842, 0.863], "by_temperature_w_per_m_k": {"100 K": 0.314, "150 K": 0.458, "200 K": 0.558, "250 K": 0.629, "300 K": 0.679, "400 K": 0.744, "500 K": 0.781, "600 K": 0.804}, "notes_on_the_results": {"cautions": ["In this cell, halving or doubling the Gaussian changes the value at 100 K by 20%."]}}, "notes_on_the_results": {"remarks": ["The cells that count have small voids, as 4% of their volume lies over 2.5 Å from any atom."]}, "run_times": ["r²SCAN+rVV10 relaxation, perturbation theory and Allen–Feldman sums in our DFT code (122 atoms): 1,527 s on 16 vCPUs (AMD EPYC)."]}